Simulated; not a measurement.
{"step": "AlHCl2* → AlHCl* + Cl*", "face": "Ru(0001)", "about": "Part of a network of reactions for the thermal atomic layer deposition of Ru on itself. The slab was cut from the crystal at rev-vdW-DF2's lattice (a = 2.711, c = 4.276 Å), and is 6.4 Å thick, with its lowest 50% of atoms held. In rev-vdW-DF2's tests of this slab with Cl, CO and an adatom, a finer k-mesh than the energies' moved an energy of adsorption by up to 0.01 eV (0.5%), a wider cell (where the site was the same) by 0.01 eV (0.6%), and more held layers by 0.07 eV (3.3%), where the percentages are of those energies' mean size.", "method": "Plane-wave PAW DFT in our DFT code. rev-vdW-DF2 made the structures and vibrations, from starts that learned potentials proposed, and r²SCAN+rVV10, optB88-vdW and RPBE are single points on those structures. optB88-vdW is close kin to rev-vdW-DF2, so their agreement shows little, and RPBE has no dispersion, so it binds large fragments too weakly. A star marks what is adsorbed. Each fragment is alone in its cell on a clean face, where a film that grows is crowded and rough. Energies are electronic, with no zero-point energy unless they say so. The slab is Ru64, with its lowest 32 atoms held, in a cell of 1.02 nm² by 22.5 Å, with a dipole correction. Its k-mesh is 2×2 shifted for structures and 3×3 shifted for energies, which are extrapolated from a Gaussian smearing of 0.2 eV. Each energy had a search for lower electronic states. rev-vdW-DF2's also tested for a magnet, and the other methods have spin only where it found one. Wavenumbers are with the slab held still, so by the reduced mass the stretch of a bond to one of its atoms is too low, by up to about half where that atom is much the lighter. Reactants and products are each at their lowest found, and apart, from runs that aren't among those timed here. Free molecules and solids were relaxed in rev-vdW-DF2 too, in cells and meshes of their own, and each method has one cutoff for them and the slab. Atoms count as bonded within 1.22 times the sum of their covalent radii plus 0.1 Å, and hollows of different stacking aren't told apart.", "search": "The learned potential PET-MAD began 18 scans and 40 guesses with the bonds half made, and refined the lowest, which it also tried at 24 other places. Another learned potential climbed from 32 copies of the lowest tops. DFT tried 4 of the lowest paths, and a lower one may exist. Moves between sites and conformers are taken to be faster than the step. One calculator jumped between all these structures, which is the likely cause of any warning on its trajectory's energy.", "known_errors": ["Against 15 barriers of small molecules on Ru, Rh, Ir and NiAl, derived from measurements (three are those of functionals that match molecular beams, one of them RPBE), the mean absolute error was 0.41 eV (46% of the mean size) in rev-vdW-DF2, 0.50 (55%) in r²SCAN+rVV10, 0.35 (39%) in optB88-vdW and 0.16 (18%) in RPBE. On average rev-vdW-DF2 put the 7 from the gas 0.56 eV (77%) too low, the 5 splittings on the surface 0.29 eV (31%) too low and the 3 recombinations 0.28 eV (22%) too high. In rev-vdW-DF2, 29 differences between them of over 0.2 eV (0.87 on average) were 58% off, and 86% had the right sign. So rev-vdW-DF2 missed our pass mark (0.2 eV and 25%, with differences under 50% off and 85% right in sign). RPBE met it. Trends between faces are barely tested. No measured case had a halogen, a precursor or a large ligand, or was on Mo or a silicide.", "In all 26 whole reactions that were checked against tabulated enthalpies (of metal halides, carbonyls and RuO₄), all four methods put the way from the gaseous precursor to the film too far uphill, by a mean 1.6 to 1.9 eV a molecule (47% to 57% of the mean size). Their spread doesn't show this error, and how it's shared among the steps is unknown.", "A random 162 steps were searched again on PET-MAD alone, about three times as hard and from another seed. In rev-vdW-DF2 its top was over 0.1 eV lower (about 14% of a typical barrier) in 24, and that much higher in 11. Only 10 of the lower ones were converged saddles that lead to the products, and those were at most 0.5 eV lower.", "As a test of the program alone, VASP made r²SCAN+rVV10 single points on the same structures for 1099 steps of smaller fragments without spin. Its barriers differed from our DFT code's by a mean 0.004 eV (0.6% of their mean size), and by at most 0.03."], "outcome": "The top is a saddle that was converged on DFT's forces, with a negative curvature along its mode. DFT relaxations from its two sides gave the structures before and after it. Those could stop at 0.05 eV/Å, so either may be a shelf and no true minimum. The saddle's mode hardly changes the reacting Al–Cl distance, so it's mainly another motion, such as a turn, a slide or an approach to the slab.", "top_above_the_reactants_eV": {"rev-vdW-DF2": 0.08, "r²SCAN+rVV10": 0.07, "optB88-vdW": 0.1, "RPBE": 0.11, "range": "0.04 eV, of values near zero (0.03 eV without RPBE)"}, "top_above_the_free_molecule_eV": {"rev-vdW-DF2": -2.86, "r²SCAN+rVV10": -3.28, "optB88-vdW": -2.75, "RPBE": -1.93, "range": "1.35 eV, 50% of their mean size (0.53 eV without RPBE)", "signs": "agree"}, "reaction_energy_eV": {"rev-vdW-DF2": -0.36, "r²SCAN+rVV10": -0.38, "optB88-vdW": -0.27, "RPBE": -0.24, "range": "0.14 eV, 45% of their mean size (0.11 eV without RPBE)", "signs": "agree"}, "rates": {"about": "By transition-state theory, at kT/h over the highest in free energy of the top and the two sides, with no tunnelling, diffusion or count of equivalent paths. Where two fragments meet, a constant is per site, and is to be multiplied by both coverages. The adsorbate's atoms vibrate harmonically on a rigid slab, with imaginary modes and those under 50 cm⁻¹ raised to that, which understates the entropy of what is loosely bound.", "°C": [200, 300, 400], "forward": {"rev-vdW-DF2_zero_point_change_to_the_top_eV": -0.01, "rev-vdW-DF2_prefactor_over_the_top_at_300_°C_per_s": "1.9e+12", "log10_rate_constant_per_s": {"rev-vdW-DF2": [11.5, 11.7, 11.8], "r²SCAN+rVV10": [11.6, 11.7, 11.8], "optB88-vdW": [11.3, 11.5, 11.6], "RPBE": [11.2, 11.4, 11.5], "range": [0.4, 0.3, 0.3], "range_without_RPBE": [0.3, 0.2, 0.2]}}, "backward": {"rev-vdW-DF2_zero_point_change_to_the_top_eV": 0.0, "rev-vdW-DF2_prefactor_over_the_top_at_300_°C_per_s": "2.5e+12", "log10_rate_constant_per_s": {"rev-vdW-DF2": [7.7, 8.5, 9.1], "r²SCAN+rVV10": [7.6, 8.4, 9.0], "optB88-vdW": [8.4, 9.1, 9.6], "RPBE": [8.6, 9.3, 9.8], "range": [1.0, 0.9, 0.8], "range_without_RPBE": [0.8, 0.7, 0.6]}}, "from_the_gas": {"about": "Of an ideal gas that is trapped at every collision, and then either leaves or takes this step, on 15 sites a nm².", "collisions_per_site_and_s_at_10_Pa": [8100.0, 7400.0, 6800.0], "log10_chance_per_collision": {"rev-vdW-DF2": [0.0, 0.0, 0.0], "r²SCAN+rVV10": [0.0, 0.0, 0.0], "optB88-vdW": [0.0, 0.0, 0.0], "RPBE": [0.0, 0.0, 0.0], "range": [0.0, 0.0, 0.0], "range_without_RPBE": [0.0, 0.0, 0.0]}}}, "in_rev-vdW-DF2": {"apart": {"AlHCl2*": "Al to 3 Ru; Cl to 1 Ru; H to 1 Ru", "AlHCl*": "Al to 3 Ru; H to 1 Ru", "Cl*": "Cl to 3 Ru"}, "along_the_path": {"before": {"eV_against_the_top_on_the_structures_mesh": -0.03, "parting_Al1–Cl3_Å": 2.28, "bonded": "Al to 3 Ru; Cl to 1 Ru; H to 1 Ru"}, "top": {"eV_against_the_top_on_the_structures_mesh": 0.0, "parting_Al1–Cl3_Å": 2.36, "bonded": "Al to 3 Ru; Cl to 1 Ru; H to 1 Ru"}, "after": {"eV_against_the_top_on_the_structures_mesh": -0.4, "parting_Al1–Cl3_Å": 4.17, "bonded": "Al to 3 Ru; Cl to 3 Ru; H to 1 Ru"}}, "at_the_top": {"bonds_to_the_slab_Å": {"Al1–Ru(s)": [2.52, 2.57, 2.79], "Cl3–Ru(s)": [2.48], "H4–Ru(s)": [1.69]}, "own_bonds_Å": {"Al1–Cl2": 2.11, "Al1–Cl3": 2.36, "Al1–H4": 1.89}, "bader_charge_e": 0.22, "bader_charges_e": {"Al1": 2.04, "Cl2": -0.79, "Cl3": -0.64, "H4": -0.39}, "work_function_eV": {"clean": 5.3, "with_it": 5.64}, "d_band_centre_of_the_bonded_atoms_when_clean_eV": -1.46, "largest_move_of_a_slab_atom_Å": 0.07, "wavenumbers_cm-1": "42i 48 58 99 154 176 201 278 414 540 797 1678", "structure_Å": "Al1 0.00 0.00 2.09; Cl2 -0.42 0.70 4.03; Cl3 0.68 -2.24 2.37; H4 1.76 0.58 1.68; Ru(s) -1.43 0.51 0.02; Ru(s) -0.05 -1.87 0.03; Ru(s) 1.35 0.54 0.04"}}, "notes": ["No barrier was sought between the gas and its adsorbed state."], "run_times": ["a search for a fragment's poses with the learned potential PET-MAD (68 atoms): 278 s on 16 vCPUs (AMD EPYC).", "a search for a step's saddles with the learned potential PET-MAD (68 atoms): 581 s on 16 vCPUs (AMD EPYC).", "rev-vdW-DF2 search for a saddle and its ends in our DFT code, with the learned potential PET-MAD choosing the steps, 2 runs (68 atoms): 467 to 485 s each on 16 vCPUs (AMD EPYC, Intel Xeon).", "rev-vdW-DF2 relaxation of a slab in our DFT code (64 atoms): 29 s on 16 vCPUs (AMD EPYC).", "rev-vdW-DF2 single point on a slab in our DFT code, with a search for lower electronic states, 3 runs (64 to 68 atoms): 16 to 310 s each on 16 vCPUs (AMD EPYC).", "r²SCAN+rVV10 single point on a slab in our DFT code, with a search for lower electronic states, 2 runs (64 to 68 atoms): 130 s each on 16 vCPUs (AMD EPYC).", "optB88-vdW single point on a slab in our DFT code, with a search for lower electronic states, 2 runs (64 to 68 atoms): 32 to 92 s each on 16 vCPUs (AMD EPYC, Intel Xeon).", "RPBE single point on a slab in our DFT code, with a search for lower electronic states, 2 runs (64 to 68 atoms): 24 to 118 s each on 16 vCPUs (AMD EPYC, Intel Xeon).", "searches for saddles and their ends with a learned potential, and not DFT (68 atoms): 18 s on one shared H100.", "rev-vdW-DF2 force constants of an adsorbate by finite differences in our DFT code (68 atoms): 295 s on 16 vCPUs (Intel Xeon)."]}